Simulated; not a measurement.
{"fragment": "SiHI2", "formula": "SiHI2", "covered_by": "PF3*, 3 in the cell, or 3.1 a nm²", "face": "CsCl-type RuSi(110)", "about": "Part of a network of reactions for the thermal atomic layer deposition of RuSi on itself. The slab was cut from the crystal at rev-vdW-DF2's lattice (a = 2.931 Å), and is 6.3 Å thick, with its lowest 50% of atoms held and Ru and Si outermost. In rev-vdW-DF2 it had the lowest surface energy of 8 endings of 5 low-index faces that aren't polar, each in its smallest cell, at chemical potentials midway between those of the film's equilibria with its two neighbouring solids. In rev-vdW-DF2's tests of this slab with Cl, CO and an adatom, a finer k-mesh than the energies' moved an energy of adsorption by up to 0.03 eV (1.5%), a wider cell (where the site was the same) by 0.02 eV (1.1%), and more held layers by 0.04 eV (2.2%), where the percentages are of those energies' mean size. The film is taken to be this form of the crystal, though it may grow in another, or be amorphous.", "method": "Plane-wave PAW DFT in our DFT code. rev-vdW-DF2 made the structures and vibrations, from starts that learned potentials proposed, and r²SCAN+rVV10, optB88-vdW and RPBE are single points on those structures. optB88-vdW is close kin to rev-vdW-DF2, so their agreement shows little. RPBE has no dispersion, so it binds large fragments too weakly, to the slab and to each other. A star marks what is adsorbed. Energies are electronic, with no zero-point energy unless they say so. PET-MAD ran with D3 dispersion. The slab is Ru32Si32, with its lowest 32 atoms held, in a cell of 0.97 nm² by 22.5 Å, with a dipole correction. Its k-mesh is 2×2 shifted for structures and 3×3 for energies, which are extrapolated from a Gaussian smearing of 0.2 eV. Each energy had a search for lower electronic states. rev-vdW-DF2's also tested for a magnet, and the other methods have spin only where it found one. In a bond or a structure the slab's atoms are marked (s) and the layer's (l), and z is from the slab's highest atom under the layer alone. Atoms count as bonded within 1.22 times the sum of their covalent radii plus 0.1 Å, and hollows of different stacking aren't told apart. Wavenumbers are with the slab held still, so by the reduced mass the stretch of a bond to one of its atoms is too low, by up to about half where that atom is much the lighter. The layer is held still too, so the stretch of a heavy atom's bond to one of its light atoms can be several times too low. The layer's copies are spectators, and whatever the equation names is added to them. Every structure has that same count, which stay whole on the slab but are arranged anew, and its energy is taken against the layer alone, as its own search arranged it, which needn't be the lowest way. What is added can squeeze the spectators into the rest of a small cell, which can cost more than on a wide face at this coverage. Only a metal atom that is added, bare or in a complex, may bond to spectators, and not if one of its ligands is their like. Any other bond to one counts as another species, and so as another step. Whether such a layer would form, or last at a process's temperature, isn't tested here.", "the_layer_alone_in_rev-vdW-DF2": {"copies_by_their_bonds": {"P to 1 Ru": 3}}, "known_errors": ["Against 9 binding energies of H, O and small molecules on Ru, Rh and Ir, derived from measurements, the mean absolute error was 0.33 eV (29% of the mean size) in rev-vdW-DF2, 0.49 (43%) in r²SCAN+rVV10, 0.33 (29%) in optB88-vdW and 0.29 (25%) in RPBE. In rev-vdW-DF2, all of them were too strong. RPBE's error is mostly that of NH₃ and two alkanes, which it binds too weakly or not at all. In rev-vdW-DF2, 7 differences between them of over 0.2 eV (0.61 on average) were 25% off, and 100% had the right sign. So rev-vdW-DF2 missed our pass mark (0.2 eV and 25%, with differences under 50% off and 85% right in sign). Trends between faces are barely tested. No measured case had a halogen, a precursor or a large ligand, or was on Mo or a compound.", "That check is of clean faces. Among spectators only two values were checked, water's binding among O on Ru and CO's barrier to burning among O on Rh (with 0.44 of a layer, against the measured 0.5), and the mean absolute error was 0.18 eV (20% of the mean size) in rev-vdW-DF2, 0.33 (37%) in r²SCAN+rVV10, 0.18 (21%) in optB88-vdW and 0.27 (30%) in RPBE. These are too few for a pass.", "A lower arrangement may exist. A fragment that is no step's reactant has seldom had such a start.", "Of 161 random states and tops on covered faces, a search twice as long from another seed found one lower by over 0.1 eV for 29 (18%), by 1.12 eV at most, and only a higher one for 25. It found one for 1 of the 2 that had none.", "In 14 random cases with no spin in the narrower cells, VASP's r²SCAN+rVV10 gave the saddles' heights over their two ends within 0.008 eV of this program's on average (1.0% of their mean size), and 0.04 eV at worst."], "search": "The learned potential PET-MAD relaxed 72 starts, and then 32 changes to the lowest. Some were set aside, as it broke up (8 starts); a spectator rose out of contact with the slab (1 start). Another learned potential relaxed the lowest again. DFT relaxed 5 of the proposed structures.", "reaction": "2 HI(g) + SiH4(g) → SiHI2* + 2.5 H2(g)", "its_energy_eV": {"covered": {"rev-vdW-DF2": -2.86, "r²SCAN+rVV10": -3.03, "optB88-vdW": -2.92, "RPBE": -1.17, "range": "1.86 eV, 75% of their mean size (0.17 eV without RPBE)", "signs": "agree"}, "clean": {"rev-vdW-DF2": -3.5, "r²SCAN+rVV10": -3.64, "optB88-vdW": -3.44, "RPBE": -2.15}}, "rise_from_the_clean_face_eV": {"rev-vdW-DF2": 0.64, "r²SCAN+rVV10": 0.61, "optB88-vdW": 0.52, "RPBE": 0.99, "range": "0.47 eV, 68% of their mean size (0.12 eV without RPBE)", "signs": "agree"}, "in_rev-vdW-DF2": {"bonded": "I to 1 Ru; Si to 1 Ru", "bonded_on_the_clean_face": "I to 1 Ru (×2); Si to 1 Ru", "bonds_to_the_slab_Å": {"I1–Ru(s)": [2.8], "Si2–Ru(s)": [2.38]}, "own_bonds_Å": {"I1–Si2": 2.62, "Si2–H3": 1.49, "Si2–I4": 2.48}, "bader_charge_e": 0.13, "bader_charges_e": {"I1": -0.28, "Si2": 1.48, "H3": -0.61, "I4": -0.45}, "work_function_eV": {"the_layer_alone": 5.3, "with_it": 5.25}, "wavenumbers_cm-1": "31 46 51 73 96 99 233 262 377 649 743 2140", "to_the_nearest_spectators_Å": ["I4–F(l) 3.30", "I4–F(l) 3.61", "I1–P(l) 3.67"], "structure_Å": "I1 0.00 0.00 2.65; Si2 1.69 1.96 2.23; H3 2.90 1.38 2.89; I4 0.93 3.55 3.97; Ru(s) -0.15 -0.25 -0.13; Ru(s) 1.53 2.17 -0.13; F(l) 1.30 6.67 2.92; F(l) -2.49 2.95 3.01; P(l) -2.03 -3.02 2.18"}, "run_times": ["a search for a fragment's layers with the learned potential PET-MAD (96 atoms): 1,677 s on 16 vCPUs (AMD EPYC).", "anneals by molecular dynamics, and relaxations with a learned potential, and not DFT (76 atoms): 158 s on one shared H100.", "relaxations with a learned potential, and not DFT, 2 runs (76 to 80 atoms): 1 to 2 s each on one shared H100.", "rev-vdW-DF2 relaxation of a slab in our DFT code, 10 runs (76 to 80 atoms): 56 to 171 s each on 16 vCPUs (AMD EPYC, Intel Xeon).", "rev-vdW-DF2 single point on a slab in our DFT code, with a search for lower electronic states, 3 runs (76 to 80 atoms): 17 to 224 s each on 16 vCPUs (AMD EPYC).", "a search for a fragment's poses with the learned potential PET-MAD (68 atoms): 401 s on 16 vCPUs (AMD EPYC).", "a search for a fragment's poses among spectators with the learned potential PET-MAD (80 atoms): 308 s on 16 vCPUs (AMD EPYC).", "r²SCAN+rVV10 single point on a slab in our DFT code, with a search for lower electronic states, 2 runs (76 to 80 atoms): 125 to 152 s each on 16 vCPUs (AMD EPYC).", "optB88-vdW single point on a slab in our DFT code, with a search for lower electronic states, 2 runs (76 to 80 atoms): 30 to 138 s each on 16 vCPUs (AMD EPYC, Intel Xeon).", "RPBE single point on a slab in our DFT code, with a search for lower electronic states, 2 runs (76 to 80 atoms): 26 to 33 s each on 16 vCPUs (AMD EPYC).", "rev-vdW-DF2 force constants of an adsorbate by finite differences in our DFT code (80 atoms): 525 s on 16 vCPUs (Intel Xeon)."]}